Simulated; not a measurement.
{"material": "Mg₅Ga₂ on β-Ga₂O₃(010)", "family": "contacts to zinc oxide and gallium oxide", "design": {"semiconductor": "beta-Ga2O3", "face": "(010)", "contact": "Mg5Ga2"}, "name": "Mg₅Ga₂ on β-Ga₂O₃(010)", "semiconductor": "beta-Ga2O3", "semiconductor_face": "(010)", "contact": "Mg5Ga2", "contact_structure": "relaxed from COD 1522852", "contact_space_group": "Ibam", "spin": "none, so any magnetic order is left out", "terminating_element": null, "segregated_element": null, "method": "Periodic cells of alternating semiconductor and contact, each with two interfaces and its own orientation of the contact, which takes the strain. The learned potential PET-MAD chose each cell's endings and arrangement. The DFT code then relaxed all but the semiconductor's middle in r²SCAN (PAW, 480 eV). A barrier joins r²SCAN's Fermi level to the bulk's HSE06 band edges through the electrostatic potential in that middle. It and the interface energy are means of the cell's two interfaces. The interface energy is against the bulk semiconductor and the strained contact, whose strain energy is the learned potential's, at the chemical potentials given, which are in the middle of any range that is left free, and against the pure element for any added atoms. That with no reservoir has each cell at the potentials that favour it least, of those that the two crystals allow. A relaxation has settled once its forces are under 0.12 eV/Å and the next step promises under 0.03 eV, or once they are under 0.35 eV/Å and two steps have gained under 0.03 eV.", "check_against_measurements": {"summary": "This method failed its comparison with measurements on such contacts. Against published electron barriers of 28 contacts on ZnO and β-Ga₂O₃, it was 0.57 eV off (root mean square), and 0.28 eV too low on average. The difference between two contacts was 0.75 eV off, which is worse than the 0.25 eV of predicting none, as it makes barriers vary with the metal far more than measured ones do. Compounds and interface energies are unchecked. That comparison came before the search was made to favour stoichiometric faces, and a rerun of most of its cases was still worse than predicting none. The calculated gaps of ZnO and β-Ga₂O₃ are only 2.50 and 4.19 eV, against a measured 3.35 (as quoted in Allen's thesis, University of Canterbury, 2008) and 4.88 (as quoted by Mock et al., Physical Review B 96, 245205, 2017), so hole barriers are probably too low. So these values are this method's, and aren't known to be a real contact's.", "properties": {}}, "notes": ["every interface is clean and at 0 K; the search lets the outer 3 to 4 Å of each crystal mix, which for a reactive metal can take up most or all of the contact, as that may be only 11 Å thick", "the search is short and can miss the lowest arrangement, and the barriers have no image lowering or band bending", "the k-mesh is shifted to leave out the zone's centre, so states at a band's very edge aren't sampled; a negative barrier means that the Fermi level lies in the band, and its size is rough", "in choosing the cells, any more or less O than a stoichiometric face has was priced at whichever end of the semiconductor's range of chemical potentials favours it least"], "caution": "Some of these results are doubtful; see the notes after them.", "electron_barrier_eV": 0.07, "hole_barrier_eV": 4.11, "hse06_band_gap_eV": 4.19, "interface_energy_J_per_m2": -0.91, "interface_energy_with_no_reservoir_J_per_m2": -0.78, "values_are": "means over the cells", "cells_without_a_result": 0, "barrier_standard_error_eV": 0.28, "barrier_standard_error_is": "from the difference between a cell's two interfaces", "chemical_potentials_against_the_elements_eV": {"Ga": -0.25, "O": -3.31, "Mg": -0.1}, "cells": [{"contact_face": "(130)", "contact_strains_percent": [-3.0, -4.3], "area_angstrom2": 69.1, "formula": "Ga76Mg31O102", "electron_barrier_eV": 0.07, "hole_barrier_eV": 4.11, "interface_energy_J_per_m2": -0.91, "rough_electron_barriers_at_the_semiconductors_upper_and_lower_faces_from_the_field_in_its_middle_eV": [-0.21, 0.35], "k_mesh": [6, 2, 1], "largest_force_eV_per_angstrom": 0.068, "relaxation_settled": true, "thickest_mixed_layer_angstrom": 3.1, "contact_atoms": 43, "contact_atoms_over_3.6_angstrom_from_the_semiconductors": 17, "structure_from_the_learned_potential": {"lattice_angstrom": [[5.808, 0.0, 0.0], [2.884, 11.902, 0.0], [0.462, 3.991, 37.546]], "species": ["Ga", "Mg", "Ga", "Mg", "Mg", "Ga", "O", "O", "Mg", "Mg", "O", "Ga", "Mg", "Mg", "O", "O", "Mg", "Ga", "O", "O", "O", "O", "Ga", "O", "O", "Ga", "Ga", "O", "Ga", "O", "Ga", "Ga", "O", "O", "Ga", "O", "O", "O", "O", "O", "Ga", "O", "O", "O", "Ga", "Ga", "Ga", "Ga", "Ga", "Ga", "Ga", "O", "O", "O", "O", "O", "O", "Ga", "Ga", "Ga", "Ga", "O", "O", "O", "O", "O", "O", "Ga", "Ga", "Ga", "Ga", "O", "O", "O", "O", "O", "O", "Ga", "Ga", "Ga", "Ga", "O", "O", "O", "O", "O", "O", "Ga", "Ga", "Ga", "Ga", "O", "O", "O", "O", "O", "O", "Ga", "Ga", "Ga", "Ga", "O", "O", "O", "O", "O", "O", "Ga", "Ga", "Ga", "Ga", "O", "O", "O", "O", "O", "O", "Ga", "Ga", "Ga", "Ga", "O", "O", "O", "O", "O", "O", "Ga", "Ga", "Ga", "Ga", "O", "O", "O", "O", "O", "O", "Ga", "Ga", "Ga", "Ga", "O", "O", "O", "O", "O", "O", "O", "O", "O", "Ga", "Ga", "Ga", "O", "O", "Ga", "O", "Ga", "O", "Ga", "Ga", "O", "O", "O", "Ga", "O", "O", "Mg", "O", "Ga", "Mg", "O", "O", "O", "O", "Ga", "Mg", "Ga", "Mg", "O", "Mg", "Mg", "Mg", "O", "Ga", "Mg", "Ga", "Ga", "Ga", "Mg", "Mg", "Mg", "Ga", "Mg", "Mg", "Ga", "Mg", "Mg", "Mg", "Ga", "Mg", "Mg", "Ga", "Mg", "Mg", "Mg", "Ga", "Mg", "Mg"], "cartesian_positions_angstrom": [[2.564, 4.585, -15.291], [4.698, 9.713, -14.58], [1.282, 0.408, -15.523], [3.336, 1.928, -14.637], [7.52, 9.261, -13.594], [2.602, 6.328, -13.436], [5.675, 9.273, -12.96], [2.945, 2.401, -12.782], [1.478, 3.757, -12.666], [4.422, 3.581, -12.35], [5.784, 5.189, -12.296], [5.598, 0.708, -13.519], [5.786, 7.215, -12.305], [3.1, 0.585, -12.046], [5.964, 2.228, -12.304], [2.711, 9.882, -12.118], [4.467, 9.553, -11.458], [2.793, 6.809, -10.907], [1.529, 0.112, -10.874], [4.305, -0.005, -10.683], [4.452, 7.657, -10.828], [7.081, 7.944, -10.69], [7.424, 9.985, -10.612], [1.515, 3.757, -10.561], [4.281, 3.84, -10.45], [5.795, 4.84, -10.455], [0.984, 1.906, -10.563], [5.633, 9.812, -9.713], [4.317, 11.085, -9.225], [2.824, 5.94, -9.244], [4.218, 0.969, -9.13], [5.686, 7.837, -9.206], [2.676, 1.985, -9.079], [2.776, 10.031, -9.129], [2.955, 3.988, -9.126], [5.869, 5.937, -9.041], [5.84, 1.816, -9.002], [7.131, 8.106, -7.741], [4.5, 7.93, -7.678], [4.399, 11.846, -7.593], [2.885, 7.009, -7.722], [4.257, -0.048, -7.578], [1.537, 3.872, -7.602], [4.15, 3.992, -7.575], [5.763, 4.846, -7.544], [1.362, 1.893, -7.543], [7.514, 9.989, -7.496], [4.416, 10.819, -6.058], [4.337, 1.072, -6.075], [2.966, 4.095, -6.055], [5.676, 7.839, -6.08], [2.827, 9.901, -6.022], [5.942, 1.947, -6.076], [5.975, 9.813, -6.118], [2.758, 2.057, -6.083], [2.836, 6.044, -6.142], [5.85, 5.928, -6.078], [5.802, 4.873, -4.557], [2.89, 7.029, -4.557], [7.328, 10.013, -4.557], [1.364, 1.888, -4.557], [4.192, 3.996, -4.557], [4.5, 7.906, -4.557], [1.58, 3.888, -4.557], [7.111, 8.013, -4.557], [4.309, 0.045, -4.557], [4.382, 11.857, -4.557], [4.339, 10.824, -3.038], [4.352, 1.078, -3.038], [2.982, 4.062, -3.038], [5.709, 7.839, -3.038], [2.729, 9.947, -3.038], [5.962, 1.955, -3.038], [5.926, 9.839, -3.038], [2.766, 2.062, -3.038], [2.847, 5.996, -3.038], [5.844, 5.906, -3.038], [5.802, 4.873, -1.519], [2.89, 7.029, -1.519], [7.328, 10.013, -1.519], [1.364, 1.888, -1.519], [4.192, 3.996, -1.519], [4.5, 7.906, -1.519], [1.58, 3.888, -1.519], [7.111, 8.013, -1.519], [4.309, 0.045, -1.519], [4.382, 11.857, -1.519], [4.339, 10.824, 0.0], [4.352, 1.078, 0.0], [2.982, 4.062, 0.0], [5.709, 7.839, 0.0], [2.729, 9.947, 0.0], [5.962, 1.955, 0.0], [5.926, 9.839, 0.0], [2.766, 2.062, 0.0], [2.847, 5.996, 0.0], [5.844, 5.906, 0.0], [5.802, 4.873, 1.519], [2.89, 7.029, 1.519], [7.328, 10.013, 1.519], [1.364, 1.888, 1.519], [4.192, 3.996, 1.519], [4.5, 7.906, 1.519], [1.58, 3.888, 1.519], [7.111, 8.013, 1.519], [4.309, 0.045, 1.519], [4.382, 11.857, 1.519], [4.339, 10.824, 3.038], [4.352, 1.078, 3.038], [2.982, 4.062, 3.038], [5.709, 7.839, 3.038], [2.729, 9.947, 3.038], [5.962, 1.955, 3.038], [5.926, 9.839, 3.038], [2.766, 2.062, 3.038], [2.847, 5.996, 3.038], [5.844, 5.906, 3.038], [5.802, 4.873, 4.557], [2.89, 7.029, 4.557], [7.328, 10.013, 4.557], [1.364, 1.888, 4.557], [4.192, 3.996, 4.557], [4.5, 7.906, 4.557], [1.58, 3.888, 4.557], [7.111, 8.013, 4.557], [4.309, 0.045, 4.557], [4.382, 11.857, 4.557], [4.364, 10.832, 6.078], [4.336, 1.058, 6.078], [2.987, 4.064, 6.053], [5.7, 7.847, 6.04], [2.751, 9.954, 6.101], [5.934, 1.953, 6.069], [5.947, 9.841, 6.139], [2.758, 2.052, 6.109], [2.839, 6.001, 6.094], [5.858, 5.917, 6.09], [1.339, 1.887, 7.526], [5.815, 4.843, 7.571], [7.388, 10.034, 7.603], [2.904, 7.042, 7.586], [4.5, 7.946, 7.584], [1.584, 3.856, 7.62], [4.203, 3.97, 7.597], [4.265, 0.042, 7.644], [4.389, 11.864, 7.637], [7.146, 8.067, 7.701], [5.869, 1.974, 9.025], [5.881, 5.943, 9.066], [2.86, 5.924, 9.079], [5.707, 7.861, 9.077], [3.028, 4.028, 9.12], [4.292, 1.052, 9.176], [2.738, 2.085, 9.201], [2.718, 10.036, 9.201], [4.336, 10.911, 9.201], [5.87, 9.848, 9.356], [1.194, 2.092, 10.471], [4.509, 7.765, 10.534], [2.936, 6.918, 10.578], [5.76, 5.035, 10.617], [1.541, 3.962, 10.652], [4.312, 3.922, 10.647], [1.497, 0.166, 10.726], [7.347, 9.928, 10.742], [4.349, 0.1, 10.782], [7.206, 7.964, 10.771], [4.55, 9.131, 11.819], [2.877, 10.022, 12.108], [2.936, 0.247, 12.148], [0.03, 0.057, 12.142], [6.079, 2.076, 12.204], [2.88, 6.162, 12.306], [6.017, 10.267, 12.341], [6.014, 5.771, 12.324], [4.324, 2.95, 12.45], [1.864, 4.51, 12.557], [7.138, 7.345, 12.786], [4.467, 6.363, 13.472], [4.466, 8.298, 13.631], [1.38, 1.873, 13.914], [2.874, 9.34, 14.021], [5.851, 9.513, 14.232], [1.67, 3.786, 14.351], [5.53, 0.009, 15.18], [3.479, 3.586, 15.191], [5.994, 4.832, 15.348], [7.06, 7.248, 15.749], [3.121, 0.689, 16.08], [7.285, 9.912, 16.863], [4.361, 10.387, 16.975], [6.192, 2.235, 16.822], [3.212, 7.544, 17.502], [1.831, 5.157, 17.544], [4.718, 4.945, 17.94], [3.175, 2.664, 17.925], [5.897, 7.668, 18.456], [1.834, 0.598, 19.231], [4.744, 0.477, 18.853], [5.979, 10.156, 19.502], [3.031, 9.48, 19.569], [2.729, 6.459, 20.213], [5.683, 5.651, 20.556], [0.997, 3.31, 19.658], [3.959, 3.333, 20.665], [5.924, 8.182, 21.588], [5.887, 1.4, 21.323], [7.302, 11.018, 21.868], [4.447, 10.954, 21.835]]}, "structure_relaxed_in_r2scan": {"lattice_angstrom": [[5.808, 0.0, 0.0], [2.884, 11.902, 0.0], [0.476, 3.872, 37.586]], "species": ["Ga", "Mg", "Ga", "Mg", "Mg", "Ga", "O", "O", "Mg", "Mg", "O", "Ga", "Mg", "Mg", "O", "O", "Mg", "Ga", "O", "O", "O", "O", "Ga", "O", "O", "Ga", "Ga", "O", "Ga", "O", "Ga", "Ga", "O", "O", "Ga", "O", "O", "O", "O", "O", "Ga", "O", "O", "O", "Ga", "Ga", "Ga", "Ga", "Ga", "Ga", "Ga", "O", "O", "O", "O", "O", "O", "Ga", "Ga", "Ga", "Ga", "O", "O", "O", "O", "O", "O", "Ga", "Ga", "Ga", "Ga", "O", "O", "O", "O", "O", "O", "Ga", "Ga", "Ga", "Ga", "O", "O", "O", "O", "O", "O", "Ga", "Ga", "Ga", "Ga", "O", "O", "O", "O", "O", "O", "Ga", "Ga", "Ga", "Ga", "O", "O", "O", "O", "O", "O", "Ga", "Ga", "Ga", "Ga", "O", "O", "O", "O", "O", "O", "Ga", "Ga", "Ga", "Ga", "O", "O", "O", "O", "O", "O", "Ga", "Ga", "Ga", "Ga", "O", "O", "O", "O", "O", "O", "Ga", "Ga", "Ga", "Ga", "O", "O", "O", "O", "O", "O", "O", "O", "O", "Ga", "Ga", "Ga", "O", "O", "Ga", "O", "Ga", "O", "Ga", "Ga", "O", "O", "O", "Ga", "O", "O", "Mg", "O", "Ga", "Mg", "O", "O", "O", "O", "Ga", "Mg", "Ga", "Mg", "O", "Mg", "Mg", "Mg", "O", "Ga", "Mg", "Ga", "Ga", "Ga", "Mg", "Mg", "Mg", "Ga", "Mg", "Mg", "Ga", "Mg", "Mg", "Mg", "Ga", "Mg", "Mg", "Ga", "Mg", "Mg", "Mg", "Ga", "Mg", "Mg"], "cartesian_positions_angstrom": [[2.553, 4.612, -15.344], [4.886, 9.742, -14.597], [1.164, 0.278, -15.594], [3.173, 1.934, -14.673], [7.619, 9.251, -13.546], [2.627, 6.358, -13.433], [5.741, 9.308, -12.907], [2.874, 2.417, -12.794], [1.424, 3.777, -12.712], [4.329, 3.66, -12.398], [5.768, 5.208, -12.282], [5.477, 0.715, -13.658], [5.77, 7.228, -12.366], [3.128, 0.641, -12.025], [5.855, 2.274, -12.392], [2.732, 9.91, -12.042], [4.484, 9.532, -11.456], [2.785, 6.77, -10.935], [1.54, 0.195, -10.858], [4.303, 0.008, -10.644], [4.457, 7.645, -10.822], [7.097, 7.96, -10.632], [7.412, 9.982, -10.592], [1.486, 3.692, -10.554], [4.298, 3.79, -10.452], [5.797, 4.823, -10.469], [0.79, 1.906, -10.687], [5.61, 9.836, -9.697], [4.298, 11.133, -9.252], [2.824, 5.903, -9.24], [4.213, 0.952, -9.087], [5.668, 7.828, -9.25], [2.736, 2.008, -8.946], [2.77, 10.053, -9.101], [2.96, 3.948, -9.155], [5.86, 5.926, -9.048], [5.851, 1.781, -9.007], [7.13, 8.092, -7.697], [4.499, 7.905, -7.683], [4.4, 11.848, -7.589], [2.881, 6.979, -7.74], [4.266, -0.071, -7.539], [1.53, 3.879, -7.562], [4.155, 4.013, -7.564], [5.764, 4.863, -7.549], [1.365, 1.898, -7.565], [7.537, 9.971, -7.49], [4.419, 10.825, -6.074], [4.335, 1.075, -6.08], [2.961, 4.089, -6.081], [5.678, 7.842, -6.114], [2.832, 9.905, -5.996], [5.95, 1.931, -6.067], [5.975, 9.811, -6.088], [2.758, 2.058, -6.037], [2.835, 6.041, -6.128], [5.844, 5.933, -6.061], [5.802, 4.873, -4.557], [2.89, 7.029, -4.557], [7.328, 10.013, -4.557], [1.364, 1.888, -4.557], [4.192, 3.996, -4.557], [4.5, 7.906, -4.557], [1.58, 3.888, -4.557], [7.111, 8.013, -4.557], [4.309, 0.045, -4.557], [4.382, 11.857, -4.557], [4.339, 10.824, -3.038], [4.352, 1.078, -3.038], [2.982, 4.062, -3.038], [5.709, 7.839, -3.038], [2.729, 9.947, -3.038], [5.962, 1.955, -3.038], [5.926, 9.839, -3.038], [2.766, 2.062, -3.038], [2.847, 5.996, -3.038], [5.844, 5.906, -3.038], [5.802, 4.873, -1.519], [2.89, 7.029, -1.519], [7.328, 10.013, -1.519], [1.364, 1.888, -1.519], [4.192, 3.996, -1.519], [4.5, 7.906, -1.519], [1.58, 3.888, -1.519], [7.111, 8.013, -1.519], [4.309, 0.045, -1.519], [4.382, 11.857, -1.519], [4.339, 10.824, 0.0], [4.352, 1.078, 0.0], [2.982, 4.062, 0.0], [5.709, 7.839, 0.0], [2.729, 9.947, 0.0], [5.962, 1.955, 0.0], [5.926, 9.839, 0.0], [2.766, 2.062, 0.0], [2.847, 5.996, 0.0], [5.844, 5.906, 0.0], [5.802, 4.873, 1.519], [2.89, 7.029, 1.519], [7.328, 10.013, 1.519], [1.364, 1.888, 1.519], [4.192, 3.996, 1.519], [4.5, 7.906, 1.519], [1.58, 3.888, 1.519], [7.111, 8.013, 1.519], [4.309, 0.045, 1.519], [4.382, 11.857, 1.519], [4.339, 10.824, 3.038], [4.352, 1.078, 3.038], [2.982, 4.062, 3.038], [5.709, 7.839, 3.038], [2.729, 9.947, 3.038], [5.962, 1.955, 3.038], [5.926, 9.839, 3.038], [2.766, 2.062, 3.038], [2.847, 5.996, 3.038], [5.844, 5.906, 3.038], [5.802, 4.873, 4.557], [2.89, 7.029, 4.557], [7.328, 10.013, 4.557], [1.364, 1.888, 4.557], [4.192, 3.996, 4.557], [4.5, 7.906, 4.557], [1.58, 3.888, 4.557], [7.111, 8.013, 4.557], [4.309, 0.045, 4.557], [4.382, 11.857, 4.557], [4.352, 10.831, 6.093], [4.339, 1.057, 6.093], [2.983, 4.063, 6.076], [5.711, 7.85, 6.067], [2.732, 9.97, 6.091], [5.943, 1.941, 6.055], [5.939, 9.847, 6.098], [2.759, 2.05, 6.076], [2.847, 6.001, 6.079], [5.853, 5.914, 6.074], [1.343, 1.886, 7.541], [5.815, 4.852, 7.574], [7.364, 10.036, 7.629], [2.916, 7.039, 7.589], [4.516, 7.93, 7.576], [1.582, 3.862, 7.577], [4.201, 3.982, 7.58], [4.271, 0.049, 7.639], [4.382, 11.864, 7.624], [7.144, 8.051, 7.636], [5.875, 1.97, 9.016], [5.873, 5.941, 9.056], [2.864, 5.925, 9.064], [5.74, 7.861, 9.1], [3.041, 4.028, 9.139], [4.3, 1.038, 9.199], [2.742, 2.08, 9.143], [2.726, 10.03, 9.171], [4.34, 10.908, 9.207], [5.906, 9.861, 9.238], [1.214, 2.068, 10.473], [4.482, 7.808, 10.488], [2.928, 6.922, 10.575], [5.766, 5.022, 10.611], [1.555, 3.955, 10.594], [4.318, 3.92, 10.608], [1.498, 0.155, 10.694], [7.351, 9.922, 10.748], [4.342, 0.078, 10.776], [7.186, 7.959, 10.677], [4.545, 9.066, 11.873], [2.894, 9.99, 12.075], [2.922, 0.215, 12.212], [0.034, 0.04, 12.148], [6.082, 2.099, 12.16], [2.905, 6.162, 12.289], [6.022, 10.21, 12.269], [6.027, 5.751, 12.298], [4.308, 2.889, 12.406], [1.895, 4.482, 12.519], [7.147, 7.312, 12.83], [4.495, 6.349, 13.533], [4.442, 8.301, 13.669], [1.341, 1.842, 13.943], [2.846, 9.363, 14.044], [5.813, 9.576, 14.276], [1.713, 3.77, 14.306], [5.338, 0.031, 15.017], [3.496, 3.455, 15.194], [6.003, 4.718, 15.308], [6.907, 7.316, 15.783], [3.137, 0.73, 16.163], [7.22, 10.01, 16.89], [4.282, 10.588, 16.951], [6.158, 2.041, 16.809], [3.209, 7.603, 17.478], [1.839, 5.174, 17.463], [4.7, 4.992, 17.881], [3.213, 2.67, 17.929], [5.869, 7.676, 18.562], [1.863, 0.606, 19.253], [4.784, 0.537, 18.987], [6.036, 10.176, 19.563], [3.093, 9.453, 19.591], [2.678, 6.362, 20.186], [5.66, 5.619, 20.615], [0.937, 3.312, 19.538], [3.956, 3.376, 20.688], [5.944, 8.149, 21.552], [5.979, 1.539, 21.444], [7.371, 10.999, 21.915], [4.467, 10.939, 21.904]]}}], "notes_on_the_results": {"notes": ["in cell 1 one or more of the contact's atoms have at least four O neighbours, as in their oxide, which the mixed layer's thickness can miss; the barrier is that of this reacted interface", "at electron barriers under 0.31 eV the Fermi level is inside r²SCAN's own conduction band, whose electrons may hold the barrier up", "in its cell the two crystals have mixed, so the interface isn't abrupt: the barrier there is that of the mixed layer found, and not of the contact's own crystal and face, and the interface energy includes the heat of that reaction, as far as this thin cell and short search let it go", "the search could add or remove atoms at the chemical potentials given, as if from a reservoir, and the interface energy includes what that gained; had the two crystals been their only source, with pure elements left over, the same cells would give −0.78 J/m², or less if those elements reacted in turn", "the valence edge is the highest level on the k-mesh, without spin–orbit coupling, so the gap and the hole barrier may be a little over this method's converged values"]}, "run_times": ["structure search with the learned potential PET-MAD (209 atoms): 924 s on 16 vCPUs (AMD EPYC).", "r²SCAN relaxation (209 atoms): 281 s on 16 vCPUs (Intel Xeon).", "r²SCAN single point (209 atoms): 1,498 s on 16 vCPUs (Intel Xeon)."]}